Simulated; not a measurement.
{"formula": "Pt3Cu2Au", "space_group": "Fddd", "property": "plasma frequency and Fermi velocity", "method": {"name": "r²SCAN", "program": "The DFT code and BoltzTraP2 26.3.1", "known_error": "In our tests on 28 metals, its plasma frequencies missed the measured ones by 13% in the median and were mostly too high, most of all in the magnets Fe and FeSn, at 1.7 and 2.6 times the measured."}, "notes": ["BoltzTraP2 interpolated the bands from 1407 irreducible k-points. The sums over the Fermi surface are at 300 K, without spin–orbit coupling. The plasma frequency is Drude's, unscreened. All electrons are taken to have one mean free path λ, which isn't calculated. Correlations that make electrons heavier are left out."], "values": {"plasma_frequency_eV": 3.46, "rms_fermi_velocity_1e5_m_per_s": 3.89, "resistivity_times_mean_free_path_1e-16_ohm_m2": 18.9, "lowest_plasma_frequency_eV": 3.24, "highest_plasma_frequency_eV": 3.69, "resistivity_times_mean_free_path_along_best_axis_1e-16_ohm_m2": 17.7, "resistivity_times_mean_free_path_along_worst_axis_1e-16_ohm_m2": 21.0}, "structure": {"origin_choice": 2, "cell": {"a": 5.513, "b": 7.701, "c": 16.46}, "sites": [["Pt", "8a", 0.125, 0.125, 0.125], ["Pt", "16g", 0.125, 0.125, 0.2878], ["Cu", "16g", 0.125, 0.125, 0.4568], ["Au", "8b", 0.125, 0.125, 0.625]], "relaxed_in": "r²SCAN", "starting_structure": "a calculated one from the Alexandria database"}, "ground_state": {"method": "r²SCAN", "program": "dft", "energy_above_hull_meV_per_atom": 37, "magnetic_order": "none"}, "notes_on_the_results": {"notes": ["The plasma frequency is 3.69 eV along a, 3.45 along c and 3.24 along b, with a root mean square of 3.46. On their own k-mesh, these sums have 0.44 states per eV and atom at the Fermi level.", "The resistivity times λ is 17.7 × 10⁻¹⁶ Ω m² along a, 18.3 along c and 21.0 along b, with a harmonic mean of 18.9."]}, "run_times": {"this_property": ["r²SCAN single point with band energies, 8 runs (12 atoms, 252 k-points): from 7 s (bands at 77 k-points) to 35 s (bands at 212 k-points) on 16 vCPUs, summing to 3.2 min.", "BoltzTraP2, band interpolation and Boltzmann transport, 4 runs (12 atoms, 9 bands): from 9 s (77 irreducible k-points) to 16 s (1,407 irreducible k-points) on 4 vCPUs (AMD EPYC), summing to 45 s.", "Together these used 54 vCPU-minutes."]}}